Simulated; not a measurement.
{"formula": "SnS2", "space_group": "R-3m", "property": "relaxed structure and formation energy", "method": {"name": "r²SCAN+rVV10", "program": "dft", "known_error": "On layered crystals in our tests, it missed measured formation enthalpies by 0.08 eV per atom and volumes by 1.9% on average. Its competing phases and elements may have used any of our builds. Put on one zero, their energies agreed within 0.13 meV per atom in nine of ten, but about one magnetic run in fifty ended in another state."}, "notes": ["A learned potential took the relaxation's first steps, and DFT finished it. No distortion of lower symmetry was looked for, except any that an order of spins or orbitals brings, so the crystal may be unstable against one.", "The values with spin–orbit coupling rest on a further run, with no atom moved. All the others leave it out.", "The hull is built from a list of measured and predicted phases of these elements, in the same method. Most of those were relaxed by a learned potential and then loosely by DFT, which in a few left the potential's cell as it was.", "A label such as S1 counts that element's sites, in the structure's order.", "A crystal with this formula and space group has been made, but this one began from another, predicted structure, and needn't have the same arrangement of atoms.", "The formation energy is relative to grey Sn and orthorhombic S₈.", "The gap in r²SCAN+rVV10 is typically 20 to 30% too narrow, by our tests."], "values": {"formation_energy_eV_per_atom": -0.521, "energy_above_hull_meV_per_atom": 0, "cohesive_energy_eV_per_atom": 3.73, "band_gap_eV": 1.59, "gap_is_direct": false, "least_direct_gap_eV": 1.95, "density_g_per_cm3": 4.37, "volume_Å3_per_atom": 23.17, "magnetic_order": "none", "formation_energy_with_spin_orbit_eV_per_atom": -0.515, "band_gap_with_spin_orbit_eV": 1.59, "least_direct_gap_with_spin_orbit_eV": 1.95, "dimensions_of_bonding": 2, "is_polar": false, "nearest_neighbours_Å": {"Sn–S": 2.57}, "neighbours": {"Sn": "6 S at 2.57 Å [SnS₆ octahedron]", "S1": "3 Sn at 2.57 Å", "S2": "3 Sn at 2.57 Å"}, "shortest_distances_of_other_pairs_Å": {"Sn–Sn": 3.66}, "lowest_mixture_of_other_formulas": [{"formula": "Sn2S3", "space_group": "Pnma", "share_of_atoms": 0.833, "formation_energy_eV_per_atom": -0.523, "structure_is_from": "the Materials Project"}, {"formula": "S", "share_of_atoms": 0.167}], "energy_above_that_mixture_meV_per_atom": -85}, "measured": ["Measured on SnS2 (P-3m1): band gap 2.1 eV (n-type).", "Measured on SnS2 (CdI2 type, P-3m1): band gap 2.21 eV (indirect, optical absorption).", "Measured on SnS2 (P-3m1): band gap 2.2 eV (n-type).", "Measured on SnS2 (P-3m1): cohesive energy 3.49 eV per atom (heats of formation).", "Measured on SnS2 (α): density 4.5 g/cm³.", "Measured on SnS2 (hexagonal, P-3m1): density 4.5 g/cm³.", "Measured on SnS2 (P-3m1): formation enthalpy -153.6 kJ/mol (298 K).", "Measured on SnS2 (P-3m1): formation enthalpy -36.7 kcal/mol (298 K).", "Measured on SnS2 (P-3m1): formation enthalpy -153.5 kJ/mol, or -0.5303 eV/atom (298 K).", "Measured on SnS2 (CdI2 type (C6), P-3m1): smallest direct gap 2.88 eV (direct transition, optical absorption).", "Measured on SnS2 (CdI2 type, P-3m1): smallest direct gap 2.88 eV (single crystal, forbidden direct transitions, optical absorption)."], "structure": {"cell": {"a": 3.661, "c": 35.928}, "sites": [["Sn", "6c", 0, 0, 0.0829], ["S", "6c", 0, 0, 0.2097], ["S", "6c", 0, 0, 0.3755]], "relaxed_in": "r²SCAN+rVV10", "before_relaxation": {"source": "a calculated one from the Open Quantum Materials Database", "space_group": "R-3m", "cell": {"a": 3.694, "c": 37.562}, "sites": [["Sn", "6c", 0, 0, 0.083], ["S", "6c", 0, 0, 0.211], ["S", "6c", 0, 0, 0.377]]}}, "notes_on_the_results": {"notes": ["Through its 6 S, Sn shares edges with 6 Sn.", "The strongest bonds, judged by their lengths, form layers, and the shortest contact between those is S–S at 3.69 Å.", "Another structure of this formula, a measured one (COD 7038079) in space group P-3m1, lies 1 meV per atom below the crystal, which counts as a tie, and has nearly the same volume.", "No moments survive from a start with parallel spins.", "The band gap is indirect, from a point near k = (0.11, 0.11, 0) to the zone-boundary point k = (0.5, 0, 0.5). The least direct gap lies at a point near k = (0, 0.47, 0.39). Here k is in the reciprocal axes of the conventional cell."]}, "run_times": {"relaxation_and_ground_state": ["The learned potential PET-MAD, first guess at the structure, which DFT may not use (6 atoms): 16 s on 4 vCPUs (AMD EPYC).", "r²SCAN+rVV10 single point, 2 runs (6 atoms): 4 s (49 k-points) and 8 s (100 k-points, spin-polarised) on 4 vCPUs (AMD EPYC).", "r²SCAN+rVV10 relaxation (6 atoms, 100 k-points, 7 steps): 11 s on 4 vCPUs (AMD EPYC).", "r²SCAN+rVV10 relaxation (6 atoms, 338 k-points, 2 steps): 6 s on 16 vCPUs (AMD EPYC).", "r²SCAN+rVV10 single point with band energies, 4 runs (6 atoms, 100 k-points): from 6 s (bands at 27 k-points) to 9 s (bands at 61 k-points) on 4 vCPUs (AMD EPYC), summing to 30 s.", "r²SCAN+rVV10+SOC single point with band energies (6 atoms, 49 k-points, bands at 11 k-points): 7 s on 4 vCPUs (AMD EPYC).", "Together these used 6.7 vCPU-minutes."]}}